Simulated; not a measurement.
{"formula": "La2SeS2", "space_group": "Immm", "property": "band gap under pressure", "method": {"name": "r²SCAN+rVV10, from cells of slightly less and more volume with the shape and atoms relaxed, at 0 K", "program": "dft", "known_error": "In our tests of r²SCAN on nine mostly stiff crystals without moments, the gap's dE/d ln V was on average 1.0 eV from the measured one and its dE/dP 7 meV per GPa, though a soft crystal's error per GPa can be many times that."}, "notes": ["The remaining notes are on the crystal's structure and ground state.", "The gap in r²SCAN+rVV10 is typically 20 to 30% too narrow, by our tests."], "caution": "The crystal's structure or ground state is in some doubt; see the notes after the results.", "structure": {"cell": {"a": 4.32, "b": 5.553, "c": 13.744}, "sites": [["La", "4i", 0, 0, 0.1563], ["Se", "2b", 0, 0.5, 0.5], ["S", "4j", 0.5, 0, 0.2936]], "relaxed_in": "r²SCAN+rVV10", "starting_structure": "a calculated one from the Alexandria database"}, "values": {"gap_slope_with_pressure_meV_per_GPa": -32.8, "gap_slope_with_log_volume_eV": 1.65, "least_direct_gap_slope_with_log_volume_eV": 2.19, "hydrostatic_bulk_modulus_GPa": 50.3}, "ground_state": {"method": "r²SCAN+rVV10", "program": "dft", "energy_above_hull_meV_per_atom": 111, "band_gap_eV": 2.46, "magnetic_order": "none"}, "notes_on_the_results": {"notes": ["With 2% less and more volume (steps of 0.02 in ln V), and the shape and atoms relaxed, the pressure changes by +1.04 and −0.97 GPa, which is a bulk modulus of 50.3 GPa. Each 1% of volume changes a by 0.30%, b by 0.21% and c by 0.49%.", "The r²SCAN+rVV10 gap changes by −35 meV when squeezed and by +31 meV when stretched, so dE/d ln V is 1.65 eV and dE/dP is −32.8 meV per GPa.", "The least direct gap changes by −45 meV when squeezed and by +42 meV when stretched, so its dE/d ln V is 2.19 eV and its dE/dP is −43.6 meV per GPa.", "The remaining notes are on the crystal's structure and ground state.", "The crystal lies 111 meV per atom above another structure of this formula, one from our own calculations in space group Pnma."]}, "run_times": {"this_property": ["r²SCAN+rVV10 relaxation in a fixed cell, 6 runs (5 atoms, 240 k-points): from 3 s (1 step) to 9 s (3 steps) on 16 vCPUs, summing to 37 s.", "r²SCAN+rVV10 single point with band energies, 3 runs (5 atoms, bands at 30 k-points): from 7 s (64 k-points) to 7 s (48 k-points) on 4 vCPUs (Intel Xeon), summing to 21 s.", "Together these used 11 vCPU-minutes."]}}